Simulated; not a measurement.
{"formula": "BaLa2Sc2O7", "space_group": "P4_2/mnm", "property": "point defect", "of": {"defect": "Zr on Sc's site"}, "method": {"name": "DD-RSH-CAM supercell at one k-point, with the atoms held where r²SCAN left them after a search in PBEsol, and corrected for its size", "program": "VASP 6.6.1, with our DFT code for the band gap and the permittivities, and pydefect 0.10.1 for the correction", "known_error": "Seventeen donors' levels were 0.19 eV from measured ones on average, but the six deeper than 0.1 eV were 0.4 off and the worst 1.7."}, "notes": ["Charges from +1 to −1 were calculated, in a supercell of 192 atoms whose images lie 11.6 Å apart. There, at one mean-value k-point, away from Γ, VASP relaxed ten defect structures with PBEsol, and then, with r²SCAN, the best at each charge that the defect held. A relaxation stops, often at its first step in the second functional, once it is predicted to gain under 4 meV more in the first or 8 meV in the second, and that gain is counted. One that runs out of steps may have up to 50 meV left. The size correction (after Kumagai and Oba) uses a static permittivity of 25.", "VASP then ran DD-RSH-CAM on four of the defect's structures and on the perfect cell, with the atoms held. Those are the states that were stable in r²SCAN or might become so, with any other spin that lay lowest in PBEsol but that neither of the two could hold, and the hybrid hasn't tested any other charge. The valence-band top is the perfect cell's highest level, moved by r²SCAN's step from its k-point to the true top, and the gap of 6.6 eV is DD-RSH-CAM's by our DFT code. DD-RSH-CAM's share of exact exchange falls from 100% at short range to 22% at long range, which is the inverse of the crystal's electronic permittivity, and is half way between at 0.3 Å.", "The remaining notes are on the crystal's structure and ground state.", "The gap in r²SCAN is typically 20 to 30% too narrow, by our tests."], "caution": "Some of these results are doubtful; see the notes after them.", "values": {"stable_charges": null, "transition_levels": null}, "structure": {"cell": {"a": 5.824, "c": 20.663}, "sites": [["Ba", "4f", 0.2418, 0.2418, 0], ["La", "8j", 0.23, 0.23, 0.1836], ["Sc", "8j", 0.2443, 0.2443, 0.4007], ["O", "4e", 0, 0, 0.0942], ["O", "4e", 0, 0, 0.376], ["O", "4g", 0.2813, 0.7187, 0], ["O", "8h", 0, 0.5, 0.11], ["O", "8j", 0.305, 0.305, 0.2921]], "relaxed_in": "r²SCAN", "starting_structure": "a calculated one from the Materials Project"}, "ground_state": {"method": "r²SCAN", "program": "our DFT code", "energy_above_hull_meV_per_atom": 0, "magnetic_order": "none"}, "notes_on_the_results": {"notes": ["Its levels in DD-RSH-CAM aren't settled, since at a charge of −1 a carrier has a wide orbital, which in so small a cell gains up to 0.3 eV too much by exchange with itself.", "Counting from the valence-band top, the study from r²SCAN's energies, in HSE06's gap of 5.3 eV, has (+1/0) at 4.88 eV. That puts (+1/0) 0.45 eV below HSE06's conduction-band bottom. That study's energy at a charge of 0 isn't plain r²SCAN's, whose self-interaction tends to spread a carrier. The trapped electron's energy is taken from its orbital, as calculated in the same structure without that carrier. Not all of that study's levels are settled.", "These further numbers aren't settled. By DD-RSH-CAM's own states, at +1, 0 and −1, (+1/0) lies 0.46 eV below the conduction-band bottom, and (0/−1) lies 0.20 eV below the conduction-band bottom. The energy of so spread an electron depends on the cell. At its one k-point, the perfect crystal's lowest empty level lies 0.25 eV above the conduction-band bottom, and the electron gains up to 0.28 eV by exchange with itself."]}, "run_times": {"this_property": ["Our DFT code, r²SCAN DFPT permittivity and Born charges with their ground state (48 atoms, 16 k-points, 16-point k-mesh for the field's response in a reduced basis): 7.6 min on 16 vCPUs (AMD EPYC).", "Our DFT code, RPA@r²SCAN dielectric matrix at one q-point with its ground state (48 atoms, 2 k-points, 2,924 empty bands, 100 eV screening cutoff): 4.4 min on 16 vCPUs (AMD EPYC).", "Our DFT code, DD-RSH-CAM single point (48 atoms, 16 k-points): 3.5 min on 32 vCPUs (AMD EPYC).", "Our DFT code, DD-RSH-CAM's screened stand-in single point with band energies (48 atoms, 16 k-points, bands at 2 k-points): 5.3 min on 32 vCPUs (AMD EPYC).", "Our DFT code, r²SCAN single point (48 atoms, 16 k-points): 43 s on 4 vCPUs (Intel Xeon).", "Our DFT code, HSE06 single point with band energies (48 atoms, 16 k-points, bands at 2 k-points): 7.2 min on 32 vCPUs (Intel Xeon).", "Our DFT code, r²SCAN single point with band energies (48 atoms, 36 k-points, bands at 4 k-points): 24 s on 16 vCPUs (Intel Xeon).", "Our DFT code, r²SCAN DFPT Γ-point phonons, permittivity and Born charges with their ground state (48 atoms, 16 k-points, 16-point k-mesh for the field's response in a reduced basis): 25 min on 16 vCPUs (AMD EPYC).", "pydefect, finite-size charge corrections, 18 runs: 2 to 19 s each on 4 vCPUs (AMD EPYC), summing to 1.9 min.", "Its runs, timed or not, include those on the perfect crystal, and the semilocal search for the defect's structures."]}}